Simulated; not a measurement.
{"reaction": "Y(tBu)Cl2 → YCl2 + tBu", "what": "Loss of tBu from (tert-butyl)dichloroyttrium as a radical, in the gas", "ligands": {"tBu": "tert-butyl"}, "about": "Each species is calculated as one uncharged molecule in vacuum, in its lowest form found, whatever its form in a real solid, liquid or vapour. Molecules are chosen to fill series, and some have never been made.", "series": ["Loss of tBu from M(tBu)Cl2 as a radical, in the gas", "Loss of X from YCl2X as a radical, in the gas", "Loss of tBu from Y(tBu)Z2 as a radical, in the gas"], "method": {"program": "The DFT code, in Gaussian basis sets, with all electrons and scalar relativity (X2C).", "structures": "Shapes, conformers and spins were searched with the learned potential OrbMol-v2. The lowest few of each spin were then relaxed in PBE0-D3(BJ), which also gave the harmonic vibrations. That used x2c-TZVPPall on C and H, and the energies' basis on other atoms.", "energies": "Single points on those structures, each with a search for lower electronic states, in x2c-TZVPPall (quadruple zeta from K on) with added diffuse functions, and with no counterpoise correction. Open shells are unrestricted, and so is a singlet where that lowers it. Each species has the spin that is lowest in ωB97M-V, which is the main method. ωB97M(2) is a double hybrid. Its second-order term can fail badly for a partly filled d shell, above all in the first row.", "CCSD(T)": "On restricted Hartree–Fock orbitals, in x2c-TZVPPall, plus MP2's change on going to x2c-QZVPPall with added diffuse functions. Hf to Hg instead have cc-pwCVTZ-PP and cc-pwCVQZ-PP, with core potentials. The valence is correlated, with any shells just under it, and the rest is frozen. It isn't extrapolated to a complete basis.", "thermal_terms": "An ideal gas at 1 bar, of rigid rotors with PBE0-D3(BJ)'s unscaled harmonic vibrations. The entropy of modes under about 100 cm⁻¹ is damped by Grimme's formula. Only one conformer counts, so entropies and free energies of floppy molecules are rough. All the methods share these terms, and the spin–orbit shift.", "charges_and_bond_orders": "Intrinsic charges and spin populations come from the DFT code's own form of intrinsic atomic orbitals, and bond orders are Wiberg–Mayer indices in similar orbitals.", "spin_orbit_coupling": "Its shift is that of self-consistent two-component PBE0, in a triple-zeta basis with spin–orbit core potentials on heavy atoms. A light degenerate radical has its first-order lowering instead, and a free F, Cl or Br atom has its hydride's shift plus that lowering (an atom's from the DFT code's built-in PBE atom)."}, "check_against_measurements": "This reaction counts as unchecked, as the check had too few cases like it. On 30 measured transition metals' bond enthalpies (nearly all to F, Cl or methyl, and none of them to Zr or Hf), ωB97M-V is off by a mean of 18 kJ/mol (4.8%), and passes the marks that were set beforehand.", "check_of_the_search": "Of 139 random reactions that were searched again, with 2.5 times the effort and other random starts, 0 of 263 species and 2 of 32 saddles came out over 4 kJ/mol lower. The largest fall in a barrier was 41 kJ/mol (13%). The reaction enthalpies moved by a mean of 0.1 kJ/mol (0.04%). That leaves out 1 whose repeat hadn't ended.", "products_less_reactants": {"enthalpy_at_298_K_kJ_per_mol": {"ωB97M-V": 248.1, "PBE0-D3(BJ)": 232.0, "r²SCAN-D4": 224.1, "ωB97M(2)": 241.6, "CCSD(T)": 250.7}, "agreement": "The 5 values agree on its sign. They span 27 kJ/mol, or 11% of ωB97M-V's.", "its_parts_kJ_per_mol": {"ωB97M-V electronic energy": 253.0, "spin–orbit shift": 0.0, "PBE0-D3(BJ) zero-point energy": -5.0, "heating to 298 K": 0.1}, "PBE0-D3(BJ)_entropy_at_298_K_J_per_mol_K": 177, "ωB97M-V_Gibbs_energy_at_1_bar_kJ_per_mol": {"298 K": 195, "500 K": 158, "700 K": 120}, "D3(BJ)_dispersion's_part_of_PBE0's_value_kJ_per_mol": 13.6}, "the_broken_bond_in_PBE0-D3(BJ)": {"ligand": "tBu", "distances_Å": {"Y–C": 2.288}, "bond_order": 0.73, "relaxed_force_constant_N_per_m": 168, "ligand's_intrinsic_charge_e": -0.32, "ligand's_Bader_charge_e": -0.55, "electronic_energy_to_part_the_unrelaxed_fragments_kJ_per_mol": 272, "their_relaxation_afterwards_kJ_per_mol": {"the rest": -3, "the ligand": -34}}, "ceilings_on_the_rate": {"method": "A rough ceiling, as no path was searched: the equilibrium constant, times the rate at which the two products would rejoin if every collision of hard spheres 5 Å across did so, and at most kT/h. A barrier to rejoining, a change of spin or the need to line up makes the real rate lower, perhaps by powers of ten. It's the forward rate alone, in the high-pressure limit, so a small molecule at a reactor's pressure can be far slower, and a surface far faster. The rates aren't checked against measurements, and an error of 10 kJ/mol changes one 8-fold at 300 °C. The methods share their entropies, whose error can be tenfold too, and isn't in the spread.", "200 °C": {"log10_of_the_rate_per_s": {"ωB97M-V": -8.2, "PBE0-D3(BJ)": -6.4, "r²SCAN-D4": -5.5, "ωB97M(2)": -7.5, "CCSD(T)": -8.5}, "spread_across_methods_in_powers_of_ten": 2.9, "in_ωB97M-V": {"set_by": "the products' parting", "ΔH_kJ_per_mol": 246, "log10_of_the_prefactor_of_exp(−ΔH/RT)_per_s": 18.9}}, "300 °C": {"log10_of_the_rate_per_s": {"ωB97M-V": -3.4, "PBE0-D3(BJ)": -1.9, "r²SCAN-D4": -1.2, "ωB97M(2)": -2.8, "CCSD(T)": -3.6}, "spread_across_methods_in_powers_of_ten": 2.4, "in_ωB97M-V": {"set_by": "the products' parting", "ΔH_kJ_per_mol": 244, "log10_of_the_prefactor_of_exp(−ΔH/RT)_per_s": 18.9}}, "400 °C": {"log10_of_the_rate_per_s": {"ωB97M-V": 0.0, "PBE0-D3(BJ)": 1.2, "r²SCAN-D4": 1.8, "ωB97M(2)": 0.5, "CCSD(T)": -0.2}, "spread_across_methods_in_powers_of_ten": 2.1, "in_ωB97M-V": {"set_by": "the products' parting", "ΔH_kJ_per_mol": 243, "log10_of_the_prefactor_of_exp(−ΔH/RT)_per_s": 18.8}}}, "species": [{"species": "Y(tBu)Cl2", "name": "(tert-butyl)dichloroyttrium", "formula": "C4H9Cl2Y", "spin": "singlet", "starts_relaxed": {"by the learned potential": 24, "by DFT, until clearly higher": 2}, "in_PBE0-D3(BJ)": {"bonds_to_the_centre": [{"ligand": "tBu", "count": 1, "distances_Å": {"Y–C": 2.288}, "bond_order": 0.73, "relaxed_force_constant_N_per_m": 168, "ligand's_intrinsic_charge_e": -0.32}, {"ligand": "Cl", "count": 2, "distances_Å": {"Y–Cl": 2.463}, "bond_order": 0.89, "relaxed_force_constant_N_per_m": 171, "ligand's_intrinsic_charge_e": -0.46}], "angles_degrees": {"C–Y–Cl": [115], "Cl–Y–Cl": [128]}, "centre's_charge_e": {"intrinsic": 1.25, "Bader": 2.05}, "dipole_moment_D": 3.23, "highest_filled_level_eV": -6.22, "orbital_gap_eV": 4.23, "zero_point_energy_kJ_per_mol": 315.8, "entropy_at_298_K_J_per_mol_K": 446, "strongest_harmonic_infrared_bands_[cm⁻¹,km/mol]": [[327, 64], [372, 124], [2968, 195], [3052, 51], [3103, 43]], "atoms_Å": "Y 0.000 0.000 0.000; C 0.928 -1.609 -2.735; C 1.340 -0.502 -1.786; C 2.222 -1.067 -0.666; C 2.061 0.625 -2.499; H 0.268 -1.228 -3.518; H 0.394 -2.420 -2.230; H 1.796 -2.061 -3.241; H 1.736 -1.893 -0.111; H 2.537 -0.295 0.066; H 3.165 -1.497 -1.022; H 2.347 1.438 -1.822; H 1.431 1.063 -3.277; H 2.983 0.278 -2.991; Cl 0.184 2.323 0.799; Cl -1.796 -1.631 0.428"}}, {"species": "YCl2", "name": "yttrium dichloride", "formula": "Cl2Y", "spin": "doublet", "⟨S²⟩_in_ωB97M-V": 0.75, "starts_relaxed": {"by the learned potential": 8, "by DFT, until clearly higher": 3}, "in_PBE0-D3(BJ)": {"bonds_to_the_centre": [{"ligand": "Cl", "count": 2, "distances_Å": {"Y–Cl": 2.416}, "bond_order": 1.0, "relaxed_force_constant_N_per_m": 193, "ligand's_intrinsic_charge_e": -0.42}], "angles_degrees": {"Cl–Y–Cl": [125]}, "centre's_charge_e": {"intrinsic": 0.84, "Bader": 1.48}, "centre's_intrinsic_spin_population": 1.0, "dipole_moment_D": 3.05, "highest_filled_level_eV": -5.04, "orbital_gap_eV": 2.55, "zero_point_energy_kJ_per_mol": 4.7, "entropy_at_298_K_J_per_mol_K": 309, "strongest_harmonic_infrared_bands_[cm⁻¹,km/mol]": [[350, 23], [376, 106]], "atoms_Å": "Y 0.000 0.000 0.000; Cl 2.415 -0.073 0.029; Cl -1.364 0.538 -1.920"}}, {"species": "tBu", "name": "tert-butyl radical", "formula": "C4H9", "smiles": "C[C](C)C", "spin": "doublet", "⟨S²⟩_in_ωB97M-V": 0.754}], "run_times": ["search over shapes, conformers and spins, with the learned potential OrbMol-v2, 3 runs (3 to 16 atoms): 9 to 60 s each on 4 vCPUs (AMD EPYC).", "PBE0-D3(BJ) relaxations and vibrations, in the DFT code (16 atoms): 272 s on 8 vCPUs (AMD EPYC).", "single points in four functionals, with PBE0's charges and bond orders, in the DFT code (16 atoms): 251 s on 8 vCPUs (AMD EPYC).", "PBE0-D3(BJ) relaxations and vibrations, in the DFT code, 2 runs (3 to 13 atoms): 42 to 136 s each on 4 vCPUs (AMD EPYC).", "single points in four functionals, with PBE0's charges and bond orders, in the DFT code, 2 runs (3 to 13 atoms): 39 to 52 s each on 4 vCPUs (AMD EPYC).", "PBE0 single points without and with spin–orbit coupling, in the DFT code (16 atoms): 19 s on 8 vCPUs (AMD EPYC).", "CCSD(T) in a triple-zeta basis, and MP2 in a quadruple-zeta one, in the DFT code (16 atoms): 364 s on 16 vCPUs (AMD EPYC).", "PBE0 single points without and with spin–orbit coupling, in the DFT code, 2 runs (3 to 13 atoms): 21 to 26 s each on 4 vCPUs (AMD EPYC).", "CCSD(T) in a triple-zeta basis, and MP2 in a quadruple-zeta one, in the DFT code, 2 runs (3 to 13 atoms): 43 to 83 s each on 8 vCPUs (AMD EPYC).", "PBE0-D3(BJ) single points of the two unrelaxed fragments, in the DFT code (3 atoms): 17 s on 4 vCPUs (AMD EPYC)."]}